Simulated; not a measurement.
{"series": "On LiF(100), GaL₃ hands one L to one Li atom, and leaves with one of the surface's halogen atoms", "what_changes": "the ligand L", "about": "These values are gathered from the members' own records, and the series may have further members that aren't given here. A pair of members is compared in the methods that have both. The methods disagree on it if two put it in opposite orders, each by more than any stated margin, and it's otherwise too close to tell if one is within that margin. Signs are counted likewise. A percentage is null where the mean size is within the margin. Agreement between methods doesn't show that they're right.", "quantities": [{"quantity": "the adsorption energy, in eV", "methods_and_checks": ["A model of a step in thermal atomic layer etching. Materials and reagents are varied systematically, so this pair needn't be a known or workable etch. A star marks what is bound to the surface. Each gas is the one written molecule, though some would condense or form dimers, as those of Al and Ga do strongly. Plane-wave PAW DFT on slabs in the DFT code, with no zero-point terms. A learned potential proposed the structures, r²SCAN+rVV10 converged them, and any other method is a single point on those. This sort missed our check against the temperatures at which chlorosilanes begin to exchange Cl for F on fluoride powders, which tests only an order. Over 14 cases, the path's highest point over the free reagent in r²SCAN+rVV10 put 16 of 22 like pairs (73%) in the measured order, where the mark was 75% and chance gives 50%. No other reagent or sort of surface was tested. Si(CH₃)₄, which doesn't react, lay above SiCl₄ on 5 of the 5 fluorides that have both values, where the mark was 5 of 6. No single step's measured barrier was found. RPBE has no dispersion term, so can put a state that dispersion binds, as it does a large adsorbed molecule, far too high. The methods' agreement is therefore also counted without it. A search with twice the effort and another seed led DFT to a highest saddle or a product over 0.1 eV lower in 8 of 28 repeated cases (by up to 1.19 eV), and to another sort of outcome in 3. On bare oxides alone, it found a lower one in 4 of 7. "], "members": [{"member": "CH₃", "note": "F* + Ga(CH₃)₃ → CH₃* + GaF(CH₃)₂. The gas is bound as an adduct, by its Ga to the surface's F. Once the gas had left, the ligand moved to another atom. Its own record lists a doubt.", "r²SCAN+rVV10": -0.79, "HSE06-D3(BJ)": -0.95, "rev-vdW-DF2": -0.55, "RPBE": 0.25, "ωB97M-V": -0.71}, {"member": "Cl", "note": "F* + GaCl₃ → Cl* + GaFCl₂. The gas is bound as an adduct, by its Ga to the surface's F. Its own record lists a doubt.", "r²SCAN+rVV10": -1.34, "HSE06-D3(BJ)": -1.54, "rev-vdW-DF2": -1.04, "RPBE": -0.35, "ωB97M-V": -1.27}, {"member": "NMe₂", "note": "F* + Ga(NMe₂)₃ → NMe₂* + GaF(NMe₂)₂. NMe₂ is dimethylamide. The gas is bound as an adduct, by its Ga to the surface's F. Its own record lists a doubt.", "r²SCAN+rVV10": -1.11, "HSE06-D3(BJ)": -1.41, "rev-vdW-DF2": -0.78, "RPBE": 0.61, "ωB97M-V": -1.09}], "agreement": {"margin": 0.03, "all methods but RPBE": {"on_each_member's_sign": {"agree": 3, "disagree": 0}, "on_each_pair's_order": {"agree": 3, "disagree": 0}}, "all methods": {"on_each_member's_sign": {"agree": 1, "disagree": 2}, "on_each_pair's_order": {"agree": 2, "disagree": 1}}, "HSE06-D3(BJ) against r²SCAN+rVV10": {"on_each_member's_sign": {"agree": 3, "disagree": 0}, "on_each_pair's_order": {"agree": 3, "disagree": 0}, "mean_difference": -0.22, "mean_absolute_difference_as_percent_of_the_mean_size": 20.4, "mean_absolute_difference_in_changes_between_members_as_percent_of_their_mean_size": 25.5}, "rev-vdW-DF2 against r²SCAN+rVV10": {"on_each_member's_sign": {"agree": 3, "disagree": 0}, "on_each_pair's_order": {"agree": 3, "disagree": 0}, "mean_difference": 0.29, "mean_absolute_difference_as_percent_of_the_mean_size": 26.9, "mean_absolute_difference_in_changes_between_members_as_percent_of_their_mean_size": 16.4}, "ωB97M-V against r²SCAN+rVV10": {"on_each_member's_sign": {"agree": 3, "disagree": 0}, "on_each_pair's_order": {"agree": 3, "disagree": 0}, "mean_difference": 0.0567, "mean_absolute_difference_as_percent_of_the_mean_size": 5.2, "mean_absolute_difference_in_changes_between_members_as_percent_of_their_mean_size": 10.9}, "RPBE against r²SCAN+rVV10": {"on_each_member's_sign": {"agree": 1, "disagree": 2}, "on_each_pair's_order": {"agree": 2, "disagree": 1}, "mean_difference": 1.25, "mean_absolute_difference_as_percent_of_the_mean_size": 115.7, "mean_absolute_difference_in_changes_between_members_as_percent_of_their_mean_size": 132.7}}}, {"quantity": "the reaction energy, in eV", "methods_and_checks": ["A model of a step in thermal atomic layer etching. Materials and reagents are varied systematically, so this pair needn't be a known or workable etch. A star marks what is bound to the surface. Each gas is the one written molecule, though some would condense or form dimers, as those of Al and Ga do strongly. Plane-wave PAW DFT on slabs in the DFT code, with no zero-point terms. A learned potential proposed the structures, r²SCAN+rVV10 converged them, and any other method is a single point on those. This sort missed our check against the temperatures at which chlorosilanes begin to exchange Cl for F on fluoride powders, which tests only an order. Over 14 cases, the path's highest point over the free reagent in r²SCAN+rVV10 put 16 of 22 like pairs (73%) in the measured order, where the mark was 75% and chance gives 50%. No other reagent or sort of surface was tested. Si(CH₃)₄, which doesn't react, lay above SiCl₄ on 5 of the 5 fluorides that have both values, where the mark was 5 of 6. No single step's measured barrier was found. RPBE has no dispersion term, so can put a state that dispersion binds, as it does a large adsorbed molecule, far too high. The methods' agreement is therefore also counted without it. A search with twice the effort and another seed led DFT to a highest saddle or a product over 0.1 eV lower in 8 of 28 repeated cases (by up to 1.19 eV), and to another sort of outcome in 3. On bare oxides alone, it found a lower one in 4 of 7. "], "members": [{"member": "CH₃", "note": "F* + Ga(CH₃)₃ → CH₃* + GaF(CH₃)₂. Once the gas had left, the ligand moved to another atom. Its own record lists a doubt.", "r²SCAN+rVV10": 2.24, "HSE06-D3(BJ)": 2.18, "rev-vdW-DF2": 2.22, "RPBE": 2.26, "ωB97M-V": 2.24}, {"member": "Cl", "note": "F* + GaCl₃ → Cl* + GaFCl₂. The surface after is in the lowest form that was found with the ligand on that atom, and not the path's own. Its own record lists a doubt.", "r²SCAN+rVV10": 0.64, "rev-vdW-DF2": 0.71, "RPBE": 0.78, "HSE06-D3(BJ)": 0.52, "ωB97M-V": 0.62}, {"member": "NMe₂", "note": "F* + Ga(NMe₂)₃ → NMe₂* + GaF(NMe₂)₂. NMe₂ is dimethylamide. The surface after is in the lowest form that was found with the ligand on that atom, and not the path's own. Its own record lists a doubt.", "r²SCAN+rVV10": 2.25, "rev-vdW-DF2": 2.21, "RPBE": 2.25, "HSE06-D3(BJ)": 2.1, "ωB97M-V": 2.24}], "agreement": {"margin": 0.03, "all methods but RPBE": {"on_each_member's_sign": {"agree": 3, "disagree": 0}, "on_each_pair's_order": {"agree": 2, "disagree": 0, "too_close_to_tell": 1}}, "all methods": {"on_each_member's_sign": {"agree": 3, "disagree": 0}, "on_each_pair's_order": {"agree": 2, "disagree": 0, "too_close_to_tell": 1}}, "HSE06-D3(BJ) against r²SCAN+rVV10": {"on_each_member's_sign": {"agree": 3, "disagree": 0}, "on_each_pair's_order": {"agree": 2, "disagree": 0, "too_close_to_tell": 1}, "mean_difference": -0.11, "mean_absolute_difference_as_percent_of_the_mean_size": 6.4, "mean_absolute_difference_in_changes_between_members_as_percent_of_their_mean_size": 5.6}, "rev-vdW-DF2 against r²SCAN+rVV10": {"on_each_member's_sign": {"agree": 3, "disagree": 0}, "on_each_pair's_order": {"agree": 2, "disagree": 0, "too_close_to_tell": 1}, "mean_difference": 0.00333, "mean_absolute_difference_as_percent_of_the_mean_size": 2.5, "mean_absolute_difference_in_changes_between_members_as_percent_of_their_mean_size": 6.8}, "ωB97M-V against r²SCAN+rVV10": {"on_each_member's_sign": {"agree": 3, "disagree": 0}, "on_each_pair's_order": {"agree": 2, "disagree": 0, "too_close_to_tell": 1}, "mean_difference": -0.01, "mean_absolute_difference_as_percent_of_the_mean_size": 0.6, "mean_absolute_difference_in_changes_between_members_as_percent_of_their_mean_size": 1.2}, "RPBE against r²SCAN+rVV10": {"on_each_member's_sign": {"agree": 3, "disagree": 0}, "on_each_pair's_order": {"agree": 2, "disagree": 0, "too_close_to_tell": 1}, "mean_difference": 0.0533, "mean_absolute_difference_as_percent_of_the_mean_size": 3.1, "mean_absolute_difference_in_changes_between_members_as_percent_of_their_mean_size": 8.7}}}]}